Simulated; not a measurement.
{"formula": "NiMnSc2O6", "space_group": "P2_1/c", "property": "electronic permittivity and Born charges", "method": {"name": "HSE06 perturbation theory, with the ions held, on the structure from r²SCAN+U (U = 2.4 eV on Ni and 1.7 eV on Mn), in its magnetic order", "program": "dft", "known_error": "In our tests of HSE06 on 15 magnetic insulators, beside four in which it gave no value or didn't finish, the electronic permittivity was typically 6% from the measured one, and no crystal's mean error was much over 10%, except in two compounds of Eu, whose values were 20 and 51% too high."}, "notes": ["The indices and the reflectance, at normal incidence, hold well below the gap and above the vibrations, and the polarisability is by Clausius and Mossotti's relation. A single permittivity is a mean over directions, and the single index and the reflectance follow from the mean electronic permittivity. The principal indices are listed lowest first, and the birefringence is their spread.", "Tensors have x along a and y in the plane of a and b, and a Born tensor is that of the atom at its site's listed position, with a row for each direction of the field. An element's sites are numbered in the structure's order.", "The structure's stability wasn't tested in HSE06.", "The remaining notes are on the crystal's structure and ground state.", "In our tests on oxides, the gap in r²SCAN with a U missed measured ones by 0.5 eV on average, and was about as often too wide as too narrow.", "r²SCAN+U can choose the wrong magnetic order, or give one to a crystal that really has none."], "caution": "Some of these results are doubtful; see the notes after them.", "structure": {"cell": {"a": 4.997, "b": 5.346, "c": 8.85, "beta": 123.5}, "sites": [["Ni", "2a", 0, 0, 0], ["Mn", "2d", 0.5, 0, 0.5], ["Sc", "4e", 0.2184, 0.0749, 0.7458], ["O", "4e", 0.1305, 0.1824, 0.4359], ["O", "4e", 0.2486, 0.7024, 0.4241], ["O", "4e", 0.3997, 0.0597, 0.2608]], "relaxed_in": "r²SCAN+U (U = 2.4 eV on Ni and 1.7 eV on Mn)", "starting_structure": "a calculated one from the Materials Project"}, "values": {"electronic_permittivity": 5.54, "refractive_index": 2.35, "principal_refractive_indices": [2.313, 2.361, 2.389], "birefringence": 0.076, "reflectance_below_the_gap": 0.163, "electronic_polarisability_Å3_per_formula_unit": 14.2, "electronic_permittivity_tensor": [[5.52, 0, 0.09], [0, 5.71, 0], [0.09, 0, 5.4]], "born_charges_e": [{"site": "Ni", "mean": 2.2, "tensor": [[2.08, 0.17, -0.13], [-0.07, 2.3, 0.06], [0.24, 0.17, 2.23]]}, {"site": "Mn", "mean": 4.21, "tensor": [[4.24, 0.39, 0.44], [0.01, 4.23, -0.11], [-0.02, -0.04, 4.15]]}, {"site": "Sc", "mean": 3.94, "tensor": [[4.06, 0.19, 0.27], [0.26, 4.17, 0.02], [-0.15, 0.46, 3.58]]}, {"site": "O1", "mean": -2.34, "tensor": [[-2.74, 0.38, -0.31], [0.55, -2.36, 0.21], [-0.25, -0.05, -1.94]]}, {"site": "O2", "mean": -2.41, "tensor": [[-2.11, -0.59, -0.46], [-0.38, -3.18, -0.74], [-0.23, -0.54, -1.93]]}, {"site": "O3", "mean": -2.39, "tensor": [[-2.37, 0.4, 0.35], [0.49, -1.9, 0.29], [0.52, 0.3, -2.9]]}]}, "ground_state": {"method": "r²SCAN+U", "program": "dft", "energy_above_hull_meV_per_atom": 22, "magnetic_order": "ferromagnetic"}, "notes_on_the_results": {"notes": ["The field's k-mesh was a little too coarse. So HSE06's response is corrected by half of the change that PBEsol+U shows from that mesh to a converged one, since HSE06's electronic permittivity changed by about that share in our tests. Uncorrected, the mean electronic permittivity is 5.49."]}, "run_times": {"this_property": ["HSE06 single point (20 atoms, 24 k-points, spin-polarised): 43 s on 16 vCPUs (AMD EPYC).", "HSE06 DFPT permittivity and Born charges with their ground state (20 atoms, 24 k-points, spin-polarised): 18 min on 16 vCPUs (AMD EPYC).", "PBEsol+U single point (20 atoms, 60 k-points, spin-polarised): 17 s on 4 vCPUs (AMD EPYC).", "PBEsol+U single point (20 atoms, 200 k-points, spin-polarised): 14 s on 16 vCPUs (AMD EPYC).", "PBEsol+U single point with band energies, 3 runs (20 atoms, 200 k-points, spin-polarised): from 17 s (bands at 127 k-points) to 22 s (bands at 44 k-points) on 16 vCPUs, summing to 58 s.", "PBEsol+U DFPT permittivity and Born charges with their ground state, 2 runs (20 atoms, spin-polarised): 80 s (24 k-points) and 5.0 min (72 k-points, 384-point k-mesh for the field's response in a reduced basis) on 16 vCPUs (AMD EPYC).", "Together these used 7.1 vCPU-hours."]}}